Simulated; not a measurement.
{"series": "Zr(CH3)(Cp)* → Zr(Cp)* + CH3* (Cp is cyclopentadienyl, C5H5), on the clean faces of conductors", "what_changes": "the face", "about": "These values are gathered from the members' own records, and the series may have further members that aren't given here. A pair of members is compared in the methods that have both. The methods disagree on it if two put it in opposite orders, each by more than any stated margin, and it's otherwise too close to tell if one is within that margin. Signs are counted likewise. A percentage is null where the mean size is within the margin. Agreement between methods doesn't show that they're right.", "quantities": [{"quantity": "the reaction's energy, in eV", "methods_and_checks": ["Plane-wave PAW DFT. rev-vdW-DF2 made the structures and vibrations, from starts that learned potentials proposed, and r²SCAN+rVV10, optB88-vdW and RPBE are single points on those structures. optB88-vdW is close kin to rev-vdW-DF2, so their agreement shows little, and RPBE has no dispersion, so it binds large fragments too weakly. A star marks what is adsorbed. Each fragment is alone in its cell on a clean face, where a film that grows is crowded and rough. Energies are electronic, with no zero-point energy unless they say so. Against 9 binding energies of H, O and small molecules on Ru, Rh and Ir, derived from measurements, the mean absolute error was 0.33 eV (29% of the mean size) in rev-vdW-DF2, 0.49 (43%) in r²SCAN+rVV10, 0.33 (29%) in optB88-vdW and 0.29 (25%) in RPBE. In rev-vdW-DF2, all of them were too strong. RPBE's error is mostly that of NH₃ and two alkanes, which it binds too weakly or not at all. In rev-vdW-DF2, 7 differences between them of over 0.2 eV (0.61 on average) were 25% off, and 100% had the right sign. So rev-vdW-DF2 missed our pass mark (0.2 eV and 25%, with differences under 50% off and 85% right in sign). Trends between faces are barely tested. No measured case had a halogen, a precursor or a large ligand, or was on Mo or a compound. In all 26 whole reactions that were checked against tabulated enthalpies (of metal halides, carbonyls and RuO₄), all four methods put the way from the gaseous precursor to the film too far uphill, by a mean 1.6 to 1.9 eV a molecule (47% to 57% of the mean size). Their spread doesn't show this error, and how it's shared among the steps is unknown."], "members": [{"member": "D0₂₃-ZrAl₃(110)", "rev-vdW-DF2": -0.08, "r²SCAN+rVV10": 0.01, "optB88-vdW": -0.13, "RPBE": -0.31}, {"member": "ZrSi₂(021)", "rev-vdW-DF2": -1.12, "r²SCAN+rVV10": -1.22, "optB88-vdW": -1.11, "RPBE": -1.23}], "agreement": {"margin": 0.05, "all methods but RPBE": {"on_each_member's_sign": {"agree": 1, "disagree": 0, "too_close_to_tell": 1}, "on_each_pair's_order": {"agree": 1, "disagree": 0}}, "all methods": {"on_each_member's_sign": {"agree": 1, "disagree": 0, "too_close_to_tell": 1}, "on_each_pair's_order": {"agree": 1, "disagree": 0}}, "r²SCAN+rVV10 against rev-vdW-DF2": {"on_each_member's_sign": {"agree": 1, "disagree": 0, "too_close_to_tell": 1}, "on_each_pair's_order": {"agree": 1, "disagree": 0}, "mean_difference": -0.005, "mean_absolute_difference_as_percent_of_the_mean_size": 15.8, "mean_absolute_difference_in_changes_between_members_as_percent_of_their_mean_size": 18.3}, "optB88-vdW against rev-vdW-DF2": {"on_each_member's_sign": {"agree": 2, "disagree": 0}, "on_each_pair's_order": {"agree": 1, "disagree": 0}, "mean_difference": -0.02, "mean_absolute_difference_as_percent_of_the_mean_size": 5.0, "mean_absolute_difference_in_changes_between_members_as_percent_of_their_mean_size": 5.8}, "RPBE against rev-vdW-DF2": {"on_each_member's_sign": {"agree": 2, "disagree": 0}, "on_each_pair's_order": {"agree": 1, "disagree": 0}, "mean_difference": -0.17, "mean_absolute_difference_as_percent_of_the_mean_size": 28.3, "mean_absolute_difference_in_changes_between_members_as_percent_of_their_mean_size": 11.5}}}, {"quantity": "the barrier, as the rise from the reactants to the highest of them, the top and the products, in eV", "methods_and_checks": ["Plane-wave PAW DFT. rev-vdW-DF2 made the structures and vibrations, from starts that learned potentials proposed, and r²SCAN+rVV10, optB88-vdW and RPBE are single points on those structures. optB88-vdW is close kin to rev-vdW-DF2, so their agreement shows little, and RPBE has no dispersion, so it binds large fragments too weakly. A star marks what is adsorbed. Each fragment is alone in its cell on a clean face, where a film that grows is crowded and rough. Energies are electronic, with no zero-point energy unless they say so. Against 15 barriers of small molecules on Ru, Rh, Ir and NiAl, derived from measurements (three are those of functionals that match molecular beams, one of them RPBE), the mean absolute error was 0.41 eV (46% of the mean size) in rev-vdW-DF2, 0.50 (55%) in r²SCAN+rVV10, 0.35 (39%) in optB88-vdW and 0.16 (18%) in RPBE. On average rev-vdW-DF2 put the 7 from the gas 0.56 eV (77%) too low, the 5 splittings on the surface 0.29 eV (31%) too low and the 3 recombinations 0.28 eV (22%) too high. In rev-vdW-DF2, 29 differences between them of over 0.2 eV (0.87 on average) were 58% off, and 86% had the right sign. So rev-vdW-DF2 missed our pass mark (0.2 eV and 25%, with differences under 50% off and 85% right in sign). RPBE met it. Trends between faces are barely tested. No measured case had a halogen, a precursor or a large ligand, or was on Mo or a silicide. In all 26 whole reactions that were checked against tabulated enthalpies (of metal halides, carbonyls and RuO₄), all four methods put the way from the gaseous precursor to the film too far uphill, by a mean 1.6 to 1.9 eV a molecule (47% to 57% of the mean size). Their spread doesn't show this error, and how it's shared among the steps is unknown."], "members": [{"member": "D0₂₃-ZrAl₃(110)", "rev-vdW-DF2": 0.49, "r²SCAN+rVV10": 0.58, "optB88-vdW": 0.44, "RPBE": 0.38}, {"member": "ZrSi₂(021)", "rev-vdW-DF2": 0.15, "r²SCAN+rVV10": 0.15, "optB88-vdW": 0.13, "RPBE": 0.09}], "agreement": {"margin": 0.05, "all methods but RPBE": {"on_each_member's_sign": {"agree": 2, "disagree": 0}, "on_each_pair's_order": {"agree": 1, "disagree": 0}}, "all methods": {"on_each_member's_sign": {"agree": 2, "disagree": 0}, "on_each_pair's_order": {"agree": 1, "disagree": 0}}, "r²SCAN+rVV10 against rev-vdW-DF2": {"on_each_member's_sign": {"agree": 2, "disagree": 0}, "on_each_pair's_order": {"agree": 1, "disagree": 0}, "mean_difference": 0.045, "mean_absolute_difference_as_percent_of_the_mean_size": 14.1, "mean_absolute_difference_in_changes_between_members_as_percent_of_their_mean_size": 26.5}, "optB88-vdW against rev-vdW-DF2": {"on_each_member's_sign": {"agree": 2, "disagree": 0}, "on_each_pair's_order": {"agree": 1, "disagree": 0}, "mean_difference": -0.035, "mean_absolute_difference_as_percent_of_the_mean_size": 10.9, "mean_absolute_difference_in_changes_between_members_as_percent_of_their_mean_size": 8.8}, "RPBE against rev-vdW-DF2": {"on_each_member's_sign": {"agree": 2, "disagree": 0}, "on_each_pair's_order": {"agree": 1, "disagree": 0}, "mean_difference": -0.085, "mean_absolute_difference_as_percent_of_the_mean_size": 26.6, "mean_absolute_difference_in_changes_between_members_as_percent_of_their_mean_size": 14.7}}}]}